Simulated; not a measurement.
{"formula": "TiN", "space_group": "Fm-3m", "property": "thermal expansion", "method": {"name": "the quasi-harmonic approximation to first order (Grüneisen's relation), by finite displacements in r²SCAN", "program": "The DFT code for the forces and stresses, with our own scripts for the phonons and their sums", "known_error": "In our test of r²SCAN on 24 metals, mostly elements, the mean coefficient near 300 K was typically 10% from the measured one, and nine in ten were within 27%."}, "notes": ["The phonons are frozen waves at 2 special wavevectors, in supercells of up to 8 atoms, with the crystal pulled and pushed by up to 0.8%.", "The modes and the stiffness are kept as at 0 K, so above 300 K a real crystal's coefficient usually rises further than these do.", "The full quasi-harmonic approximation, which lets the crystal soften as it swells, is no surer than the first order. Here it takes each frequency as a straight line in the strain, which raised its value by 1 to 8% in our test on seven cubic crystals.", "In our test, a finer set of wavevectors typically moved the Grüneisen parameter of a group of modes by under 0.1, but by up to 0.4, and its mean frequency by up to 6%.", "Left out are defects, melting and other changes of phase, and any anharmonicity beyond the modes' shift with strain.", "The electrons are smeared by 0.25 eV, which weakens any anomaly that comes from the Fermi surface.", "A mean coefficient is over the directions, and at one temperature unless a range is named. The bulk moduli are Reuss's bound. Those at 0 and 300 K are the static lattice's at those temperatures' volumes, so they have only the softening that comes from swelling. The modes are grouped by frequency, and their Grüneisen parameters are weighted by heat capacity. Those, the thermal pressures and any compliances are at the volume of 0 K with zero-point motion, and the mean coefficient is the thermal pressure over three times the modulus there."], "values": {"mean_linear_expansion_at_300_K_1e-6_per_K": 7.0, "mean_linear_expansion_by_temperature_1e-6_per_K": {"100 K": 2.2, "200 K": 5.3, "300 K": 7.0, "400 K": 7.9, "500 K": 8.4, "700 K": 8.9, "1000 K": 9.3, "1300 K": 9.5}, "mean_linear_expansion_from_300_to_1000_K_1e-6_per_K": 8.6, "fully_quasi_harmonic_expansion_at_300_K_1e-6_per_K": 7.2, "electrons_part_of_expansion_1e-6_per_K": 0.1, "mean_gruneisen_parameter_at_300_K": 1.85, "mean_frequency_by_half_of_the_modes_cm-1": {"lower": 242, "upper": 545}, "gruneisen_parameter_by_half_of_the_modes": {"lower": 1.9, "upper": 1.8}, "part_of_mean_expansion_by_half_of_the_modes_1e-6_per_K": {"lower": 4.3, "upper": 2.6}, "thermal_pressure_at_300_K_MPa_per_K": 6.0, "zero_point_swelling_percent_of_volume": 0.76, "volume_at_300_K_Å3_per_atom": 9.58, "density_at_300_K_g_per_cm3": 5.36, "static_bulk_modulus_GPa": 295, "bulk_modulus_at_0_K_GPa": 287, "bulk_modulus_at_300_K_GPa": 284, "heat_capacity_at_constant_pressure_at_300_K_J_per_K_mol_atoms": 18.9, "specific_heat_at_300_K_J_per_g_K": 0.611, "electrons_part_of_heat_capacity_J_per_K_mol_atoms": 0.3}, "measured": ["The measured bulk modulus is 282 GPa, with its pressure derivative fixed at 4, by x-ray diffraction under nonhydrostatic compression (Chen et al., Journal of Applied Physics, 2010).", "Another published value of the bulk modulus is 318.3 GPa, from the elastic constants, on a single-crystal film (assessed by Cañas and Ambacher, arXiv:2609.18365, 2026).", "The measured heat capacity is 18.55 J/(K·mol of atoms), at 298 K (quoted by Ushakov et al., Materials, 2019).", "The measured mean linear thermal expansion is 9.61 × 10⁻⁶/K, a mean over that range, from 298 to 1,273 K, by x-ray diffraction, on a powder of a sputtered film (Kickinger, thesis, 2018).", "Measured: bulk modulus 292 GPa.", "Measured: density 5.4 g/cm³ (cubic (fcc)).", "Measured: density 5.4 g/cm³ (cubic, 293 K).", "Measured: heat capacity 8.86 cal/(mol K) (298.15 K, low-temperature calorimetry).", "Measured: heat capacity 37.04 J/(mol K) (298.16 K, 99.5% TiN).", "Measured: heat capacity 37.2 J/(mol K) (300 K).", "Measured: linear thermal expansion coefficient 9.35 10⁻⁶/K (298 to 1373 K).", "Measured: linear thermal expansion coefficient 9.4 10⁻⁶/K (mean).", "Measured: linear thermal expansion coefficient 9.3 10⁻⁶/K (cubic).", "Measured: volume 9.51 Å³/atom (diffraction).", "Measured: volume 9.49 Å³/atom (diffraction)."], "structure": {"cell": {"a": 4.232}, "sites": [["Ti", "4a", 0, 0, 0], ["N", "4b", 0.5, 0.5, 0.5]], "relaxed_in": "r²SCAN", "starting_structure": "a measured one from the Crystallography Open Database"}, "ground_state": {"method": "r²SCAN", "program": "dft", "energy_above_hull_meV_per_atom": 0, "magnetic_order": "none"}, "notes_on_the_results": {"notes": ["The wavevectors were chosen by the learned potentials PET-OMAD and PET-MAD, which give 6.4 and 7.5 × 10⁻⁶/K for the mean coefficient, on structures that the potentials relaxed and DFT didn't. In our tests such a set typically missed a denser one's mean coefficient by 1%, and one time in ten by 4%.", "No mode at these wavevectors has a negative Grüneisen parameter.", "In DFT the crystal passes our test of stability at the wavevectors that give these numbers, near the volume that zero-point motion gives it. It is stable throughout the zone in the learned potentials PET-OMAD, PET-MAD and PET-OMat, on structures that the potentials relaxed and DFT didn't.", "A separate calculation of its harmonic spectrum, by frozen waves, found no imaginary mode at its own wavevectors."]}, "run_times": {"this_property": ["The learned potential PET-OMAD, relaxation, and quasi-harmonic phonons in supercells (2-atom unit cell): 44 s on 4 vCPUs (AMD EPYC).", "The learned potential PET-MAD, relaxation, and quasi-harmonic phonons in supercells (2-atom unit cell): 54 s on 4 vCPUs (AMD EPYC).", "The learned potential PET-OMat, relaxation, and quasi-harmonic phonons in supercells (2-atom unit cell): 44 s on 4 vCPUs (AMD EPYC).", "r²SCAN single point, 12 runs: from 2 s (2 atoms, 23×23×23 k-mesh) to 57 s (8 atoms, 385 k-points) on 4 vCPUs (Intel Xeon), summing to 4.3 min.", "Together these used 27 vCPU-minutes."]}}